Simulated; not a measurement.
{"formula": "LiAg5Cl8", "space_group": "I-4", "property": "orbital make-up of the electronic states", "method": {"name": "r²SCAN, with Löwdin's projections of the states", "program": "our DFT code", "known_error": "In our tests on 61 crystals, our DFT code and VASP agreed within 0.05 eV on a centre and 1 point on a share nine times in ten, but another choice of orbitals often changes a share by 10 to 60% of itself, and typically moves a centre by 0.1 eV, or by 0.3 for an early metal's d and 0.7 for a metal's p."}, "notes": ["Our DFT code projects the states on free atoms' orbitals, made orthogonal by Löwdin's method, and our own script averages over energy, so counts and shares are approximate.", "A shell's centre is the mean energy of the middle 80% of its filled states, over all its element's atoms, and its marks are the means around their 10% and 90% points. Its count includes its share of the bonds, so a formally empty shell has one too.", "Energies are from the Fermi level, and states are counted down to −12 eV, or −17 for Cl 3p. A shell may have gaps between its marks, so its centre is a mean and needn't be a level. Weight in a distant band can pull a mark far out, and the centre too.", "Densities of states are of both spins, and are converged to about 5%, except beside narrow peaks and in dips. Those at the Fermi level are averaged over about 0.1 eV, so beside a steep edge they take in its tail.", "The rest of the states lies in shells that aren't named, such as most elements' outer s, or in no orbital, as between the atoms. Most metals' empty p shells aren't projected on, so their neighbours' counts and shares take in part of that weight."], "caution": "The crystal's structure or ground state is in some doubt; see the notes after the results.", "values": {"filled_shells": {"Ag 4d": {"electrons_per_atom": 9.7, "centre_eV": -2.58, "lower_mark_eV": -4.2, "upper_mark_eV": -0.9}, "Cl 3p": {"electrons_per_atom": 5.6, "centre_eV": -2.81, "lower_mark_eV": -4.6, "upper_mark_eV": -0.7}}, "states_at_the_fermi_level_per_eV_per_atom": 0.63, "mean_states_per_eV_per_atom_in_ranges_from_the_fermi_level": {"−1.5 to 0 eV": 0.89, "−0.3 to 0 eV": 0.74, "0 to 0.3 eV": 0.45, "0 to 1.5 eV": 0.096}, "shares_at_the_fermi_level_percent": {"Cl 3p": 56, "Ag 4d": 42, "the rest": 2}, "states_at_the_fermi_level_per_eV_per_atom_of_its_element": {"Ag 4d": 0.73, "Cl 3p": 0.62}}, "structure": {"cell": {"a": 8.798, "c": 7.996}, "sites": [["Li", "2a", 0, 0, 0], ["Ag", "2c", 0, 0.5, 0.25], ["Ag", "8g", 0.2219, 0.25, 0.6298], ["Cl", "8g", 0.0393, 0.2274, 0.3633], ["Cl", "8g", 0.0365, 0.2581, 0.8979]], "relaxed_in": "r²SCAN", "starting_structure": "a calculated one from the Alexandria database"}, "ground_state": {"method": "r²SCAN", "program": "our DFT code", "energy_above_hull_meV_per_atom": 27, "magnetic_order": "none"}, "notes_on_the_results": {"notes": ["Within 1.5 eV of the Fermi level the density of states, per eV and atom and averaged over about 0.1 eV, is highest (1.29) at −1.10 eV. Within 1.5 eV of the Fermi level it is lowest (0.000) at the upper end of that range.", "The remaining notes are on the crystal's structure and ground state.", "The ground state's Fermi level lies about 0.4 eV below a gap of about 2.5 eV, with 2 holes between them for every 14 atoms.", "By the formula's charges, there are holes on its Ag or its anions, which r²SCAN may spread too far. So the real crystal may have moments or a gap, as most other salts with such holes do in our calculations."]}, "run_times": {"this_property": ["Our DFT code, r²SCAN single point with density of states (14 atoms, 6×6×6 k-mesh, 11×11×11 k-mesh for the density of states): 70 s on 16 vCPUs (Intel Xeon)."]}}